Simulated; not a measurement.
{"formula": "C14H38N8NiO12", "space_group": "P-1", "property": "magnetic ground state among collinear orders", "method": {"name": "r²SCAN+rVV10", "program": "dft", "known_error": "On insulators without a U in our tests, it told rightly whether a magnet has a net moment or is an antiferromagnet in 124 of 135, missed measured ordered moments by 0.4 μB on average, and gave an order to 9 of 22 that really have none. Its competing phases and elements may have used any of our builds. Put on one zero, their energies agreed within 0.13 meV per atom in nine of ten, but about one magnetic run in fifty ended in another state."}, "notes": ["The moments are spins alone, and a site's is that within a sphere whose radius is about 0.4 of its atom's shortest bond.", "Without a U, the gap in r²SCAN+rVV10 of a compound with moments on an open d shell can be several times too narrow."], "caution": "Some of these results are doubtful; see the notes after them.", "values": {"magnetic_order": "ferromagnetic", "kind_of_order_is_decided_in_this_method": false, "net_moment_μB_per_formula_unit": 2.0, "magnetisation_T": 0.04, "site_moments_μB": {"Ni": 1.61}, "list_of_orders": [{"order": "spins opposed in all of the Ni–Ni pairs at 6.57 Å, all at 8.61 Å and all at 10.75 Å", "energy_meV_per_magnetic_atom": -0.3}, {"order": "spins opposed in all of the Ni–Ni pairs at 6.57 Å, all at 8.61 Å and none at 10.75 Å", "energy_meV_per_magnetic_atom": -0.3}, {"order": "spins opposed in all of the Ni–Ni pairs at 6.57 Å, none at 8.61 Å and all at 10.75 Å", "energy_meV_per_magnetic_atom": -0.2}, {"order": "spins opposed in all of the Ni–Ni pairs at 6.57 Å, none at 8.61 Å and none at 10.75 Å", "energy_meV_per_magnetic_atom": -0.2}, {"order": "parallel spins", "energy_meV_per_magnetic_atom": 0}]}, "structure": {"cell": {"a": 6.573, "b": 8.609, "c": 10.745, "alpha": 82.31, "beta": 80.18, "gamma": 76.98}, "sites": [["N", "2i", 0.0647, 0.7548, 0.0551], ["N", "2i", 0.1312, 0.0397, 0.1537], ["N", "2i", 0.2819, 0.9602, 0.8744], ["N", "2i", 0.311, 0.3749, 0.1722], ["H", "2i", -0.0013, 0.8721, 0.666], ["H", "2i", 0.0759, 0.7475, 0.8015], ["H", "2i", 0.142, 0.6433, 0.3311], ["H", "2i", 0.102, 0.5752, 0.6341], ["H", "2i", 0.1429, 0.2346, 0.5225], ["H", "2i", 0.1917, 0.7848, 0.3941], ["H", "2i", 0.1942, 0.9329, 0.1996], ["H", "2i", 0.2022, 0.0641, 0.6979], ["H", "2i", 0.2482, 0.1027, 0.1283], ["H", "2i", 0.246, 0.3037, 0.7353], ["H", "2i", 0.2752, 0.292, 0.3943], ["H", "2i", 0.3168, 0.4755, 0.5322], ["H", "2i", 0.3265, 1.0047, 0.4288], ["H", "2i", 0.3562, 0.0528, 0.8705], ["H", "2i", 0.3697, 0.873, 0.6918], ["H", "2i", 0.3817, 0.8601, 0.9069], ["H", "2i", 0.3532, 0.6263, 0.618], ["H", "2i", 0.4933, 0.8491, 0.4562], ["H", "2i", 0.4997, 0.3489, 0.7167], ["Ni", "1a", 0, 0, 0], ["C", "2i", 0.0421, 0.8716, 0.7601], ["C", "2i", 0.1561, 0.6227, 0.0591], ["C", "2i", 0.2353, 0.9446, 0.7477], ["C", "2i", 0.2648, 0.4612, 0.0645], ["C", "2i", 0.2717, 0.5279, 0.6223], ["C", "2i", 0.3319, 0.3791, 0.9485], ["C", "2i", 0.3313, 0.4006, 0.7274], ["O", "2i", 0.0783, 0.742, 0.37], ["O", "2i", 0.257, 0.4429, 0.2746], ["O", "2i", 0.2773, 0.2057, 0.4651], ["O", "2i", 0.2741, 0.474, 0.8465], ["O", "2i", 0.3694, 0.8915, 0.4132], ["O", "2i", 0.4299, 0.2409, 0.9457]], "relaxed_in": "r²SCAN+rVV10", "starting_structure": "a measured one from the Crystallography Open Database"}, "ground_state": {"method": "r²SCAN+rVV10", "program": "dft", "energy_above_hull_meV_per_atom": 184}, "notes_on_the_results": {"notes": ["By their coarse meshes of k-points, the list's energies can be several meV off.", "The lowest orders that were compared lie within 1 meV per magnetic atom of each other, so in this method the crystal would order only below about 10 K, if at all, unless other pairs of spins couple more strongly.", "Its volume ends 7% smaller than in the measured structure from which it began. The calculation leaves out thermal and zero-point expansion.", "The magnetic order is undecided, since the lowest states are too close to rank with confidence. One of them has opposed spins and no net moment, and the values are for another.", "No state is clearly lower than this one, of those found from nine collinear starts. The list's distances and energies, per Ni, are from rougher runs with fewer k-points, on the structure relaxed from parallel spins. With the full k-points, and relaxed only where that promised a gain, the best other state lies 0.3 meV per Ni lower. That is so slight that parallel spins are shown by convention. The list leaves out further states, from 0.0 up.", "Other spin states of Ni were relaxed from the one that is given, of a net 2 μB per Ni, with any net moment held. They kept its symmetry, so another distortion could lower them. The state without spin polarisation lies 510 meV per Ni higher."]}}